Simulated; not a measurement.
{"formula": "CaPdGa2", "space_group": "Cmcm", "property": "relaxed structure and formation energy", "method": {"name": "r²SCAN", "program": "dft", "known_error": "On alloys and other crystals with few anions or none in our tests, it missed measured formation enthalpies by 0.05 eV per atom and volumes by 1.5% on average. Its competing phases and elements may have used one too. Put on one zero, their energies agreed within 0.13 meV per atom in nine of ten, but about one magnetic run in fifty ended in another state."}, "notes": ["A learned potential took the relaxation's first steps, and DFT finished it. No distortion of lower symmetry was looked for, except any that an order of spins or orbitals brings, so the crystal may be unstable against one.", "The hull is built from a list of measured and predicted phases of these elements, in the same method. Most of those were relaxed by a learned potential and then loosely by DFT, which in a few left the potential's cell as it was.", "In our tests the cohesive energies of 22 transition metals missed by 0.4 eV per atom on average, and a compound carries its elements' errors in proportion.", "The states at the Fermi level are averaged over about 0.1 eV.", "The formation energy is relative to fcc Ca, fcc Pd (ferromagnetic in r²SCAN, unlike the real metal; the moments lower that metal by about 10 meV per Pd atom) and α-Ga.", "Our list of phases has no other structure of this formula, so none was compared."], "values": {"formation_energy_eV_per_atom": -0.703, "energy_above_hull_meV_per_atom": 6, "cohesive_energy_eV_per_atom": 3.67, "band_gap_eV": 0.0, "states_at_fermi_level_per_eV_per_atom": 0.41, "unenhanced_sommerfeld_coefficient_mJ_per_K2_per_mol_of_atoms": 0.98, "density_g_per_cm3": 6.26, "volume_Å3_per_atom": 18.96, "magnetic_order": "none", "dimensions_of_bonding": 3, "is_polar": false, "nearest_neighbours_Å": {"Pd–Ga": 2.61, "Ca–Pd": 2.86}, "neighbours": {"Ca": "3 Pd (1 at 2.86 and 2 at 3.07 Å) and 10 Ga (4 at 3.12, 2 at 3.17 and 4 at 3.34 Å)", "Pd": "6 Ga (2 at 2.61 and 4 at 2.64 Å) and 3 Ca (1 at 2.86 and 2 at 3.07 Å)", "Ga": "3 Pd (1 at 2.61 and 2 at 2.64 Å), 4 Ga (1 at 2.67, 1 at 2.96 and 2 at 3.18 Å) and 5 Ca (2 at 3.12, 1 at 3.17 and 2 at 3.34 Å)"}, "shortest_distances_of_other_pairs_Å": {"Ca–Ca": 3.78}, "lowest_mixture_of_other_formulas": [{"formula": "CaGa2", "space_group": "P6_3/mmc", "share_of_atoms": 0.5, "formation_energy_eV_per_atom": -0.601, "structure_is_from": "the Materials Project"}, {"formula": "CaPd3Ga2", "space_group": "Imma", "share_of_atoms": 0.5, "formation_energy_eV_per_atom": -0.818, "structure_is_from": "our own calculations"}], "energy_above_that_mixture_meV_per_atom": 6}, "structure": {"cell": {"a": 4.334, "b": 10.08, "c": 6.943}, "sites": [["Ca", "4c", 0, 0.0736, 0.25], ["Pd", "4c", 0, 0.7898, 0.25], ["Ga", "8f", 0, 0.3588, 0.0574]], "relaxed_in": "r²SCAN", "before_relaxation": {"source": "a calculated one from the Alexandria database", "space_group": "Cmcm", "cell": {"a": 4.347, "b": 10.253, "c": 6.982}, "sites": [["Ca", "4c", 0, 0.0744, 0.25], ["Pd", "4c", 0, 0.7895, 0.25], ["Ga", "8f", 0, 0.3615, 0.0564]]}}, "notes_on_the_results": {"notes": ["The relaxed crystal is itself among the listed phases, one built by analogy with a form of CaNiGa₂.", "No moments survive from a start with parallel spins."]}, "run_times": {"relaxation_and_ground_state": ["The learned potential PET-MAD, first guess at the structure, which DFT may not use (8 atoms): 11 s on 4 vCPUs (Intel Xeon).", "r²SCAN single point, 4 runs (8 atoms): from 9 s (72 k-points, spin-polarised) to 18 s (240 k-points, spin-polarised, light settings) on 4 vCPUs (AMD EPYC), summing to 52 s.", "r²SCAN relaxation, 2 runs (8 atoms, 5 steps): 9 s (240 k-points) and 15 s (576 k-points) on 16 vCPUs (AMD EPYC).", "r²SCAN single point with band energies (8 atoms, 288 k-points, bands at 262 k-points): 12 s on 16 vCPUs (AMD EPYC).", "Together these used 14 vCPU-minutes."]}}